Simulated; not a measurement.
{"formula": "Sc2MgZn2", "space_group": "P4/mbm", "property": "plasma frequency and Fermi velocity", "method": {"name": "r²SCAN", "program": "The DFT code and BoltzTraP2 26.3.1", "known_error": "In our tests on 28 metals, its plasma frequencies missed the measured ones by 13% in the median and were mostly too high, most of all in the magnets Fe and FeSn, at 1.7 and 2.6 times the measured."}, "notes": ["BoltzTraP2 interpolated the bands from 684 irreducible k-points. The sums over the Fermi surface are at 300 K, without spin–orbit coupling. The plasma frequency is Drude's, unscreened. All electrons are taken to have one mean free path λ, which isn't calculated. Correlations that make electrons heavier are left out."], "values": {"plasma_frequency_eV": 3.51, "rms_fermi_velocity_1e5_m_per_s": 3.98, "resistivity_times_mean_free_path_1e-16_ohm_m2": 16.6, "lowest_plasma_frequency_eV": 2.65, "highest_plasma_frequency_eV": 4.78, "resistivity_times_mean_free_path_along_best_axis_1e-16_ohm_m2": 9.0, "resistivity_times_mean_free_path_along_worst_axis_1e-16_ohm_m2": 28.8}, "structure": {"cell": {"a": 7.388, "c": 3.595}, "sites": [["Sc", "4g", 0.1673, 0.6673, 0], ["Mg", "2b", 0, 0, 0.5], ["Zn", "4h", 0.3732, 0.8732, 0.5]], "relaxed_in": "r²SCAN", "starting_structure": "a calculated one from the Alexandria database"}, "ground_state": {"method": "r²SCAN", "program": "dft", "energy_above_hull_meV_per_atom": 16, "magnetic_order": "none"}, "notes_on_the_results": {"notes": ["The plasma frequency is 2.65 eV in the ab plane and 4.78 along c, with a root mean square of 3.51. On their own k-mesh, these sums have 0.58 states per eV and atom at the Fermi level.", "The resistivity times λ is 28.8 × 10⁻¹⁶ Ω m² in the ab plane and 9.00 along c, with a harmonic mean of 16.6."]}, "run_times": {"this_property": ["r²SCAN single point with band energies (10 atoms, 216 k-points, bands at 54 k-points): 14 s on 4 vCPUs (AMD EPYC).", "r²SCAN single point with band energies, 6 runs (10 atoms, 216 k-points): from 10 s (bands at 120 k-points) to 17 s (bands at 684 k-points) on 16 vCPUs (AMD EPYC), summing to 79 s.", "BoltzTraP2, band interpolation and Boltzmann transport, 4 runs (10 atoms, 8 bands): from 4 s (54 irreducible k-points) to 7 s (684 irreducible k-points) on 4 vCPUs (AMD EPYC), summing to 21 s.", "Together these used 23 vCPU-minutes."]}}